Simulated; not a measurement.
{"formula": "C14H11NO3S", "space_group": "P-1", "property": "effective masses", "method": {"name": "r²SCAN+rVV10 without spin–orbit coupling or phonons, as the bare bands' conductivity masses, averaged over each edge's carriers at 300 K", "program": "The DFT code and BoltzTraP2 26.3.1"}, "notes": ["A carrier's mass is the harmonic mean over directions.", "The distance to the next band is the least at one k-point, among the states within 0.1 eV of the edge.", "A density-of-states mass gives the effective density of states at 300 K, and can lie under the conductivity mass where a band isn't parabolic.", "Values are capped at 50 mₑ. A heavier mass is only rough, and the interpolation's noise can make it far too light.", "Coordinates of k are in the reciprocal axes of the conventional cell.", "The remaining notes are on the crystal's structure and ground state.", "In a crystal of molecules, the gap in r²SCAN+rVV10 was typically 35 to 45% narrower than by G₀W₀ in our tests."], "structure": {"cell": {"a": 6.591, "b": 7.912, "c": 11.845, "alpha": 78.74, "beta": 75.22, "gamma": 85.71}, "sites": [["C", "2i", 0.0183, 0.1664, 0.3716], ["C", "2i", 0.0226, 0.1121, 0.7279], ["C", "2i", 0.1571, 0.9054, 0.3096], ["C", "2i", 0.1663, 0.8513, 0.6619], ["C", "2i", 0.1811, 0.0453, 0.3606], ["C", "2i", 0.1822, 0.6011, 0.5794], ["C", "2i", 0.188, 0.9906, 0.7116], ["C", "2i", 0.2942, 0.491, 0.813], ["C", "2i", 0.3204, 0.7114, 0.6222], ["C", "2i", 0.3486, 0.7515, 0.0093], ["C", "2i", 0.3984, 0.3816, 0.8957], ["C", "2i", 0.3913, 0.6281, 0.1037], ["C", "2i", 0.4334, 0.6069, 0.7107], ["C", "2i", 0.4734, 0.1664, 0.0604], ["H", "2i", 0.0367, 0.2225, 0.7668], ["H", "2i", 0.1066, 0.3547, 0.4611], ["H", "2i", 0.194, 0.7794, 0.9933], ["H", "2i", 0.2816, 0.8073, 0.3003], ["H", "2i", 0.272, 0.5485, 0.1677], ["H", "2i", 0.3167, 0.0543, 0.395], ["H", "2i", 0.3323, 1.0085, 0.7355], ["H", "2i", 0.4597, 0.064, 0.1366], ["H", "2i", 0.4454, 0.4743, 0.3368], ["H", "2i", 0.4422, 0.3059, 0.5137], ["H", "2i", 0.4836, 0.3068, 0.2555], ["O", "2i", 0.1045, 0.4868, 0.8228], ["O", "2i", 0.2414, 0.4669, 0.5407], ["O", "2i", 0.4705, 0.7878, 0.518], ["N", "2i", 0.0035, 0.3163, 0.42], ["S", "2i", 0.2541, 0.2391, 0.0133]], "relaxed_in": "r²SCAN+rVV10", "starting_structure": "a measured one from the Crystallography Open Database"}, "values": {"electron_mass_mₑ": 8.1, "electron_masses_by_direction_mₑ": {"at 8° from [1−10]": 3.6, "at 3° from [110]": 13, "normal to the ab plane": "over 50"}, "electron_density_of_states_mass_mₑ": 8.8, "effective_density_of_conduction_states_at_300_K_per_cm3": 6.5e+20, "conduction_bottom_at": "near k = (0.16, 0.21, 0.19)", "distance_to_the_next_conduction_band_eV": 0.01, "hole_mass_mₑ": 14, "hole_masses_by_direction_mₑ": {"at 5° from b": 6.1, "at 11° from the normal to the ab plane": 29, "at 11° from a": "over 50"}, "hole_density_of_states_mass_mₑ": 11, "effective_density_of_valence_states_at_300_K_per_cm3": 8.7e+20, "valence_top_at": "zone-boundary point k = (0, 0.5, 0)", "distance_to_the_next_valence_band_eV": 0.32}, "ground_state": {"method": "r²SCAN+rVV10", "program": "dft", "energy_above_hull_meV_per_atom": 218, "magnetic_order": "none"}, "notes_on_the_results": {"notes": ["Electrons, whose edge lies at a point near k = (0.16, 0.21, 0.19): 3.56 mₑ at 8° from [1−10], 12.7 at 3° from [110] and 110 normal to the ab plane, with a harmonic mean of 8.12. Their density-of-states mass, with all bands and valleys, is 8.78 mₑ. At the edge's own wavevector, the next band lies 0.22 eV higher. Among the states within 0.1 eV of the edge, that vertical distance falls to about 0.01 eV.", "Holes, whose edge lies at the zone-boundary point k = (0, 0.5, 0): 6.12 mₑ at 5° from b, 28.7 at 11° from the normal to the ab plane and 83 at 11° from a, with a harmonic mean of 14.3. Their density-of-states mass, with all bands and valleys, is 10.6 mₑ. At the edge's own wavevector, the next band lies 0.37 eV lower. Among the states within 0.1 eV of the edge, that vertical distance falls to about 0.32 eV."], "on_the_method": {"known_error": "We have no test on crystals of molecules or on bands as narrow as its electrons' and holes', whose masses depend strongly on the functional, and whose real carriers often hop as small polarons."}}, "run_times": {"this_property": ["r²SCAN+rVV10 single point with band energies, 5 runs (60 atoms, 18 k-points): from 12 s (bands at 1 k-point) to 82 s (bands at 320 k-points) on 16 vCPUs (Intel Xeon), summing to 4.0 min.", "BoltzTraP2, band interpolation and Boltzmann transport (60 atoms, 4 bands, 245 irreducible k-points): 2 s on 4 vCPUs (Intel Xeon).", "Together these used 63 vCPU-minutes."]}}